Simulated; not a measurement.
{"formula": "PdCu4Au5", "space_group": "P4/mmm", "property": "orbital make-up of the electronic states", "method": {"name": "r²SCAN, with Löwdin's projections of the states", "program": "our DFT code", "known_error": "In our tests on 61 crystals, our DFT code and VASP agreed within 0.05 eV on a centre and 1 point on a share nine times in ten, but another choice of orbitals often changes a share by 10 to 60% of itself, and typically moves a centre by 0.1 eV, or by 0.3 for an early metal's d and 0.7 for a metal's p."}, "notes": ["Our DFT code projects the states on free atoms' orbitals, made orthogonal by Löwdin's method, and our own script averages over energy, so counts and shares are approximate.", "A shell's centre is the mean energy of the middle 80% of its filled states, over all its element's atoms, and its marks are the means around their 10% and 90% points. Its count includes its share of the bonds, so a formally empty shell has one too.", "Energies are from the Fermi level, and states are counted down to −12 eV. A shell may have gaps between its marks, so its centre is a mean and needn't be a level. Weight in a distant band can pull a mark far out, and the centre too.", "Densities of states are of both spins, and are converged to about 5%, except beside narrow peaks and in dips. Those at the Fermi level are averaged over about 0.1 eV, so beside a steep edge they take in its tail.", "These states are calculated without spin–orbit coupling, which would split Au 5d."], "caution": "Some of these results are doubtful; see the notes after them.", "values": {"filled_shells": {"Pd 4d": {"electrons_per_atom": 9.5, "centre_eV": -2.15, "lower_mark_eV": -4.9, "upper_mark_eV": -0.8}, "Cu 3d": {"electrons_per_atom": 9.8, "centre_eV": -2.5, "lower_mark_eV": -4.6, "upper_mark_eV": -1.7}, "Au 5d": {"electrons_per_atom": 9.8, "centre_eV": -4.66, "lower_mark_eV": -6.3, "upper_mark_eV": -2.1}}, "states_at_the_fermi_level_per_eV_per_atom": 0.28, "mean_states_per_eV_per_atom_in_ranges_from_the_fermi_level": {"−1.5 to 0 eV": 0.59, "−0.3 to 0 eV": 0.31, "0 to 0.3 eV": 0.28, "0 to 1.5 eV": 0.27}, "shares_at_the_fermi_level_percent": {"Au 5d": 15, "Cu 3d": 14, "Pd 4d": 12, "the rest": 58}, "states_at_the_fermi_level_per_eV_per_atom_of_its_element": {"Pd 4d": 0.34, "Cu 3d": 0.1, "Au 5d": 0.088}}, "structure": {"cell": {"a": 2.912, "c": 17.506}, "sites": [["Pd", "1a", 0, 0, 0], ["Cu", "2g", 0, 0, 0.206], ["Cu", "2g", 0, 0, 0.402], ["Au", "1d", 0.5, 0.5, 0.5], ["Au", "2h", 0.5, 0.5, 0.1099], ["Au", "2h", 0.5, 0.5, 0.3041]], "relaxed_in": "r²SCAN", "starting_structure": "a calculated one from the Alexandria database"}, "ground_state": {"method": "r²SCAN", "program": "our DFT code", "energy_above_hull_meV_per_atom": 9, "magnetic_order": "none"}, "notes_on_the_results": {"notes": ["Within 1.5 eV of the Fermi level the density of states, per eV and atom and averaged over about 0.1 eV, is highest (0.95) at the lower end of that range. Within 1.5 eV of the Fermi level it is lowest (0.25) at the upper end of that range.", "The rest of the states lies in shells that aren't named, such as most elements' outer s, or in no orbital, as between the atoms. At the Fermi level it is so large that the named shells are a poor description. Most metals' empty p shells aren't projected on, so their neighbours' counts and shares take in part of that weight."]}, "run_times": {"this_property": ["Our DFT code, r²SCAN single point with density of states (10 atoms, 432 k-points, 1,936-point k-mesh for the density of states): 22 s on 16 vCPUs (AMD EPYC)."]}}